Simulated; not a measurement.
{"formula": "MoBr3", "space_group": "Pmmn", "property": "relaxed structure and ground state", "method": {"name": "r²SCAN", "program": "VASP 6.6.1", "in_general": "The crystal is relaxed with density functional theory in VASP, a plane-wave PAW code, using r²SCAN, a meta-GGA functional, with spin. DFT starts from a learned potential's guess (PET-MAD or PET-OMat) where that lies near the starting structure, and from the starting structure too where the guess goes far. A few collinear magnetic orders are tried wherever a moment survives, and the relaxation keeps the starting symmetry unless such an order lowers it. All this is at 0 K, for perfectly ordered crystals, without zero-point energy, spin–orbit coupling, a Hubbard U or long-range dispersion forces. VASP gives the energies, forces and stresses, and our own optimiser moves the atoms and the cell, with the stress corrected for the finite cutoff."}, "caution": "Some of these results are doubtful; see the notes after them.", "values": {"volume_Å3_per_atom": 31.34, "density_g_per_cm3": 4.45, "formation_energy_eV_per_atom": -0.81, "cohesive_energy_eV_per_atom": 3.2, "band_gap_eV": 2.05, "least_direct_gap_eV": 2.05, "magnetic_order": "antiferromagnetic", "net_spin_moment_μB_per_formula_unit": 0.0, "largest_atomic_spin_moment_μB": 1.93}, "structure": {"origin_choice": 2, "cell": {"a": 6.194, "b": 11.839, "c": 6.838}, "sites": [["Mo", "4f", 0.0126, 0.25, 0.2469], ["Br", "2a", 0.25, 0.25, 0.9365], ["Br", "2b", 0.25, 0.75, 0.4542], ["Br", "4e", 0.25, 0.0946, 0.4021], ["Br", "4e", 0.25, 0.6005, 0.9024]], "relaxed_in": "r²SCAN", "starting_structure": "a measured one from the Crystallography Open Database", "before_relaxation": {"space_group": "Pmmn", "origin_choice": 2, "cell": {"a": 6.077, "b": 11.442, "c": 6.605}, "sites": [["Mo", "4f", 0.0135, 0.25, 0.2461], ["Br", "2a", 0.25, 0.25, 0.9273], ["Br", "2b", 0.25, 0.75, 0.4427], ["Br", "4e", 0.25, 0.0896, 0.4069], ["Br", "4e", 0.25, 0.5955, 0.9082]]}}, "measured": ["Measured at 298 K: a = 6.077 Å, b = 11.442 Å and c = 6.605 Å (Merlino et al., Chemistry of Materials, 2004; COD 4000455). The relaxed volume is 9.2% larger. In the measured cell, the relaxed fractional coordinates put every atom within 0.08 Å of its measured place."], "notes_on_the_results": {"notes": ["Relaxed MoBr₃: space group Pmmn, 16 atoms in the primitive cell, 31.34 Å³ per atom, 4.45 g/cm³", "Neighbours: Mo has 6 Br (3 at 2.58 and 3 at 2.61 Å) and 2 Mo at 2.94 and 3.25 Å [MoBr₆ octahedron, angles 85 to 92°]. Br1 has 2 Mo at 2.58 Å (69° apart). Br2 has 2 Mo at 2.61 Å (77° apart). Br3 has 2 Mo at 2.58 Å (69° apart). Br4 has 2 Mo at 2.61 Å (77° apart).", "The strongest bonds, judged by their lengths, form chains, and the shortest contact between those is Br–Br at 4.05 Å.", "DFT ends in this structure both from the starting structure and from a learned potential's guess.", "Formation energy: −0.810 eV per atom, from bcc Mo (space group Im-3m) and solid Br₂ (space group Cmce).", "Cohesive energy: 3.20 eV per atom, from free atoms. The elements' own are Mo 5.61, Br 1.32. These all leave out spin–orbit coupling, which usually lowers a free atom's energy more than a bound one's, and so would probably lower the crystal's cohesive energy by up to about 0.11 eV per atom.", "Magnetism: antiferromagnetic, with no net moment. Spins are opposed in all of the Mo–Mo pairs at 2.94 Å and in all at 3.25 Å. The spins form alternating (110) layers, 2.6 to 2.9 Å apart. The moments within atomic spheres, whose radii are about 0.4 of each atom's shortest bond and so grow with it, are Mo ±1.93 μB.", "This is the lowest state found from 18 collinear starts. On the structure relaxed from parallel spins, rougher runs with fewer k-points give the states these energies in meV per Mo, by the share of Mo–Mo pairs that are opposed: all at 2.77 Å, none at 6.82 Å, all at 6.86 Å and all at 6.90 Å, −112; this order (all at 2.77 Å, all at 6.82 Å, none at 6.86 Å and all at 6.90 Å), −112; all at 2.77 Å, half at 6.82 Å, none at 6.86 Å and half at 6.90 Å, −112; all at 2.77 Å, half at 6.82 Å, all at 6.86 Å and half at 6.90 Å, −112; parallel (1.5 μB on Mo), 0. With each relaxed and with the full k-points, this state lies 128 meV per Mo below parallel spins. The order that is lowest in the list has no final run to set against this one, so the pattern of the opposed spins is in doubt. The list leaves out further states, from −111 up.", "Band gap (r²SCAN): 2.05 eV, direct, at the zone-boundary point k = (0.5, 0.5, 0). Here k is in the reciprocal axes of the conventional cell."], "on_the_method": {"caveats": ["The order that is lowest in the list has no final run to set against this one, so the pattern of the opposed spins is in doubt."]}}, "run_times": {"this_calculation": ["VASP, r²SCAN single point, 31 runs (light settings): from 1.7 min (16 atoms, 12 k-points) to 19 min (32 atoms, 6 k-points, spin-polarised) on 4 vCPUs, summing to 3.9 h.", "VASP, r²SCAN single point, 28 runs: from 3.2 min (16 atoms, 64 k-points) to 12 min (32 atoms, 16 k-points, spin-polarised, light settings) on 16 vCPUs, summing to 3.5 h.", "The learned potential PET-OMat, finite-difference Hessian to precondition DFT's relaxation, 27 runs: from 8 s to 13 s (both of those: 16 atoms) on 4 vCPUs, summing to 4.2 min.", "VASP, r²SCAN relaxation, 24 runs: from 7.2 min (16 atoms, 48 k-points, 3 steps) to 72 min (32 atoms, 9 k-points, spin-polarised, 10 steps) on 16 vCPUs, summing to 9.4 h.", "VASP, r²SCAN relaxation, 3 runs (spin-polarised): from 9.7 min (16 atoms, 64 k-points, 4 steps) to 67 min (32 atoms, 32 k-points, 4 steps) on 32 vCPUs, summing to 1.9 h.", "VASP, r²SCAN single point with band energies (16 atoms, 48 k-points, bands at 125 k-points, spin-polarised): 22 min on 16 vCPUs (AMD EPYC).", "Together these used 289 vCPU-hours."]}}